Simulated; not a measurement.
{"property": "adsorption energy beyond DFT", "adsorbate": "HF", "adsorbate_name": "hydrogen fluoride", "adsorbate_formula": "HF", "surface": "bare Ru(0001)", "series": ["Adsorption of the hydrides of C, N, O and F on bare Ru(0001), changing the element", "Adsorption of the hydrogen halides on bare Ru(0001), changing the halogen", "Adsorption of fluorinating gases on bare Ru(0001), changing the gas", "Adsorption of HF on the close-packed faces of bare metals, changing the metal", "Adsorption of HF on the metals, nitrides and oxides that meet in selective deposition, changing the surface", "Adsorption of HF on Ru(0001), changing how the surface is ended"], "definition": "The energy of the slab with one adsorbate, less those of the relaxed clean slab and the free adsorbate, so that a negative one means binding. It has no zero-point, thermal or spin–orbit term.", "slab": "The slab was cut from the bulk crystal, with 4 atomic layers. The lowest 2 are held at the bulk's places. Its cell has 64 Ru, and one adsorbate on one side, which is 0.99 per nm².", "structures": "A value beyond DFT is from single points on r²SCAN+rVV10's lattice and structures, and not at its own minimum. The structure with the adsorbate is the lowest found in which it stays whole, from poses that learned potentials proposed. Its F is near enough to the surface's Ru for a long or partial bond.", "methods": {"RPA": "Exact exchange and the RPA's correlation on PBEsol's orbitals, with PAW, cutoffs of 570 eV for the orbitals and 200 eV for the response, and the DFT code's own corrections for that cutoff and for the mesh. It takes the whole slab, without spin, in a cell 22 Å high, with a shifted 2×2 mesh, and the free adsorbate in a box. The slab has Fermi–Dirac smearing of 0.1 eV.", "the functionals": "Plane-wave PAW DFT, with a dipole correction and Gaussian smearing of 0.2 eV, extrapolated to none. r²SCAN+rVV10 relaxed the slabs at a cutoff of 570 eV with a shifted 2×2 mesh, and their energies are single points with a shifted 3×3 mesh. rev-vdW-DF2 and vdW-DF2 each relaxed the lowest structure and its references again, with no search of its own (so a looser form may be lower in it) and with the slab scaled to its own lattice, at 510 eV (570 for vdW-DF2). The free adsorbate is in a box, at Γ with 0.01 eV of smearing. The DFT code's cutoffs are the middle of a smooth edge, and its single points have its search for lower electronic states. The slab's runs have no spin."}, "known_errors": {"beyond DFT": "This sort of face and adsorbate is unchecked against measurements. Against 16 measured energies of NH₃ and small organic molecules on Cu, Ag, Au and Pt, RPA erred by 0.12 eV (18%) on average, and missed our marks for changes between like cases; r²SCAN+rVV10 erred by 0.22 eV (31%) in the same cases. In tests of convergence alone, a finer mesh or a higher response cutoff moved the RPA by 0.01 eV (1%) on average.", "the functionals": "Against 16 measured energies of NH₃ and small organic molecules on Cu, Ag, Au and Pt, r²SCAN+rVV10 failed our check. It missed them by 0.22 eV on average (31% of their mean), always binding too strongly, and changes between like cases by 0.22 eV (42%). The other methods' errors in the energies were 11% in rev-vdW-DF2, 34% in vdW-DF2 and 55% in RPBE (4 cases). None of those adsorbates had F. Against the RPA on its own structures, on Cu, Ru, Mo and TiN, r²SCAN+rVV10 bound molecules more strongly by 0.42 eV on average (44%, in 38 cases), and atoms and radicals by 0.45 eV (12%, in 17). rev-vdW-DF2 did so by 21% and 13%. In 70 random cases, two searches that were at least as thorough as this one differed by over 0.05 eV in five (by up to 1.2 eV, or about 50%), and in a sixth only one of them found a minimum with the molecule whole. So a lower structure is missed in a few per cent or more. In 25 cases, 1.3 to 2 times the area moved the energy by 0.02 eV on average (1%), and 0.19 at most. On ten metallic faces two more held layers moved CO's and O's energies by 0.06 eV on average (2%), and by 0.13 at most."}, "adsorption_energy_eV": {"RPA": -0.05, "r²SCAN+rVV10": -0.32, "rev-vdW-DF2": -0.21, "vdW-DF2": -0.17}, "agreement": "All the methods agree on the sign.", "structure": {"about": "In Å, from the slab's nearest atom, with z along the outward normal.", "cell_ang": [[10.788, 0.0, 0.0], [-5.394, 9.343, 0.0], [0.0, 0.0, 23.0]], "adsorbate": ["F 0.20 0.11 2.44", "H 1.00 0.58 2.31"], "nearest_atoms_of_the_slab": ["Ru 0.00 0.00 0.00", "Ru 1.37 2.35 -0.02", "Ru 2.72 0.01 -0.02", "Ru 1.36 -2.34 -0.02", "Ru -1.35 2.35 -0.02", "Ru -1.35 -2.34 -0.02", "Ru -2.71 0.00 -0.02", "Ru 4.05 2.34 -0.02", "Ru 1.36 0.78 -2.06", "Ru 0.01 4.67 -0.02"]}, "run_times": ["the RPA on PBEsol's orbitals, in the DFT code, 2 runs (2 to 66 atoms): 12 to 170 s each on one H100.", "the RPA on PBEsol's orbitals, in the DFT code (64 atoms): 150 s on one H200."]}